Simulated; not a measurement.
{"formula": "La6RuIr2Pd", "space_group": "R3", "property": "plasma frequency and Fermi velocity", "method": {"name": "r²SCAN", "program": "The DFT code and BoltzTraP2 26.3.1", "known_error": "In our tests on 28 metals, its plasma frequencies missed the measured ones by 13% in the median and were mostly too high, most of all in the magnets Fe and FeSn, at 1.7 and 2.6 times the measured."}, "notes": ["BoltzTraP2 interpolated the bands from 980 irreducible k-points. The sums over the Fermi surface are at 300 K, without spin–orbit coupling. The plasma frequency is Drude's, unscreened. All electrons are taken to have one mean free path λ, which isn't calculated. Correlations that make electrons heavier are left out."], "values": {"plasma_frequency_eV": 2.39, "rms_fermi_velocity_1e5_m_per_s": 3.8, "resistivity_times_mean_free_path_1e-16_ohm_m2": 34.3, "lowest_plasma_frequency_eV": 2.24, "highest_plasma_frequency_eV": 2.68, "resistivity_times_mean_free_path_along_best_axis_1e-16_ohm_m2": 28.3, "resistivity_times_mean_free_path_along_worst_axis_1e-16_ohm_m2": 38.5}, "structure": {"cell": {"a": 7.235, "c": 19.87}, "sites": [["La", "9b", -0.0014, 0.6537, 0], ["La", "9b", 0.0009, 0.3435, 0.1713], ["Ru", "3a", 0, 0, 0.5886], ["Ir", "3a", 0, 0, 0.2476], ["Ir", "3a", 0, 0, 0.752], ["Pd", "3a", 0, 0, 0.0884]], "relaxed_in": "r²SCAN", "starting_structure": "a calculated one from the Alexandria database"}, "ground_state": {"method": "r²SCAN", "program": "dft", "energy_above_hull_meV_per_atom": 39, "magnetic_order": "none"}, "notes_on_the_results": {"notes": ["The plasma frequency is 2.24 eV in the ab plane and 2.68 along c, with a root mean square of 2.39. On their own k-mesh, these sums have 0.46 states per eV and atom at the Fermi level.", "The resistivity times λ is 38.5 × 10⁻¹⁶ Ω m² in the ab plane and 28.3 along c, with a harmonic mean of 34.3."]}, "run_times": {"this_property": ["r²SCAN single point with band energies, 7 runs (10 atoms, 196 k-points): from 18 s (bands at 56 k-points) to 1.8 min (bands at 980 k-points) on 16 vCPUs (AMD EPYC), summing to 6.7 min.", "BoltzTraP2, band interpolation and Boltzmann transport, 4 runs (10 atoms, 6 bands): from 2 s (56 irreducible k-points) to 5 s (980 irreducible k-points) on 4 vCPUs (AMD EPYC), summing to 12 s.", "Together these used 1.8 vCPU-hours."]}}